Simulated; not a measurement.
{"subject": "A step of wet etching: the Si–Si bond of Si(OH)₃–Si(SiH₃)₂GeH₃, attacked in water by water, with 3 further water molecules", "context": "The cluster is a free molecule that stands for one site of SiGe, with no lattice to hold it. The etchant is met in rinses and every aqueous bath. Clusters and etchants are crossed systematically, so this needn't be a workable etch, and one step's rate isn't a film's etch rate.", "cluster_smiles": "O[Si:1](O)(O)[Si:2]([SiH3])([SiH3])[GeH3]", "etchant_smiles": "[OH2:3]", "numbered_atoms": "1 is the centre, 2 leaves it, and 3 or an atom like it attacks. Protons on N, O, S and halogens are free to move, so the names are of the starting forms.", "total_charge": 0, "method": {"search": "A learned potential (OrbMol-v2), with a correction for the solvent that we fitted to DFT, searched at random for the complexes, intermediates and saddles, with protons passing directly or by way of the other molecules. It kept only paths on which the named etchant breaks the named bond, though a water may bind the centre too, and which leave the cluster's other bonds whole. So an attack by another of the molecules, on another bond or on a capping group may be faster. Most of that search ran on a quicker network that we taught to copy the potential, which then refined the lowest. All structures are closed shells, so no path by way of radicals, or of the solid's own electrons and holes, was searched.", "structures_and_vibrations": "B3LYP-D4 in PySCF, in a C-PCM continuum of water with SMD's radii (but at least 2 Å for metals), then converged the lowest candidates, followed each saddle downhill to both its ends by relaxations in short steps, and gave the vibrations, by differences of its forces. Its basis is def2-SVP on H to F, and def2-TZVP on heavier atoms without the main groups' f functions, with diffuse functions on N, chalcogens and halogens. Every structure, vibration and energy here is from DFT or beyond. ", "energies": "Final energies are single points by PySCF, in the def2-TZVPD basis with density fitting, in SMD's continuum of water at 25 °C, with SMD18's radii for Br and I and at least 2 Å for each metal. Elements past Kr have def2's scalar-relativistic core potentials, and there is no other relativity, no spin–orbit coupling and no counterpoise correction. The second continuum is C-PCM, with 1.2 times the van der Waals radii (1.32 Å for H, and at least 2.4 Å for metals) and no surface tensions. The values in a vacuum are on the same structures. There most ions with two or more negative charges don't bind their last electrons, which only the basis holds in. CCSD(T) is a composite estimate of its basis limit in a vacuum, with ωB97M-V's solvation energy added: Hartree–Fock in quadruple zeta, MP2's correlation extrapolated from triple and quadruple zeta (both by PySCF), and Psi4's DLPNO-CCSD(T) less its local MP2 in triple zeta, with its normal cut-offs, but for a tight one on pairs and looser ones on triples. The bases are jun-cc-pV(n+d)Z for H, B to F and Al to Cl, cc-pwCVnZ for the d block, and aug-cc-pwCVnZ less its highest diffuse shell for the heavier p block, with core potentials from Cu on. The d block's outer cores and the heavier p block's d shells are correlated, and other cores are frozen. On 14 small reactions of ours, the local approximation was 0.014 eV (0.6% of their mean size) from canonical CCSD(T) on average, and at most 0.04 eV (3%), and bound every complex a little too weakly.", "charges_and_bond_orders": "Charges, Wiberg's bond orders (both in intrinsic atomic orbitals) and frontier levels are ωB97M-V's in SMD. Atoms are numbered by their lines in that point's own structure, and angles are in degrees.", "free_energies": "A free energy adds to each method's energy the zero-point and thermal terms of a rigid rotor and harmonic oscillator, with Grimme's free-rotor entropy for soft modes, at 1 mol/L. Each state is the lowest arrangement that was found for it, with no symmetry number or entropy of conformers, so values are for one bond. Changes of conformer and of hydrogen bonds, the moves of protons away from an intermediate's centre or within the reactants' and products' complexes, and a metal's uptake of water are all taken to be fast.", "barriers_and_rates": "The barrier is the largest rise in free energy along the path, from the separate reactants, their complex, or any intermediate that is reached before that rise's top. B3LYP-D4, with estimated thermal terms, judges which minima off the path are so reached. But where such a minimum seemed deep enough to raise the barrier, and its way in lay within about 30 kJ/mol of that top, ωB97M-V at 25 °C settles it for all methods. Every method's barrier is along the path that is lowest by ωB97M-V, which needn't be its own lowest. Rates are Eyring's, with no tunnelling or recrossing. The continuum is that of pure water at 25 °C at every temperature, which is a rough stand-in for a hot or concentrated bath, and its own entropy is counted in the energy. Bringing molecules together costs a gas's entropy here, so a barrier from the separate reactants probably grows too fast with temperature, by roughly 15 kJ/mol in 100 K, and these rates give no reliable activation energy."}, "known_errors": "These calculations missed their check against measurements, in every method. On 31 measured rates of molecules in water, ωB97M-V's barriers are 13 kJ/mol (17%) off on average, which is over a hundredfold in rate. It orders 49 of 53 clearly different pairs of molecules' rates rightly, but its differences are about as far off as the measured ones are large. Against 19 etch rates of Si, Ge and their compounds, each taken as one site's barrier, it's 27 kJ/mol (30%) off, and orders only 16 of 21 clear pairs rightly, so it doesn't predict selectivities. Its 22 activation energies are 30 kJ/mol (51%) too low on average. No molecule tested an oxidation, fluoride's attack on Si, or any bond of Si or Ge but Si–O, and nothing tested HfO₂, ZrO₂, a low-k film or any III–V compound but AlN. For Si–Si and Si–H bonds, ωB97M-V's barriers are 4 kJ/mol (5%) off on average against five etch rates of silicon, in baths with no oxidant. In our own tests, three new searches in place of the one, with an earlier and less thorough way of following them up, moved 102 barriers by 4 kJ/mol (6%) on average, 13 of them by over 10, and by at most 26. Converging and vibrating the structures again in a triple-zeta basis on every atom moved 21 smaller cases' barriers by 1.2 kJ/mol (1.4%) on average, and by at most 4. The forces leave out the grid's response. Adding it, on a finer grid, moved 34 structures' free energies by 0.3 kJ/mol on average (0.4% of a typical barrier), and by at most 3.", "separate_reactants": {"about": "The zero of every level is the cluster alone at 1 mol/L, and the etchant together with its waters at 13.8 mol/L, which is pure water's 55.3 shared among such clusters, each in the continuum.", "cluster": {"centre": "Si2", "centre's_charge": 1.59, "centre's_neighbours": [{"atoms": "Si2–Si5", "group": "Si(Ge)(Si)(Si), which leaves", "length_ang": 2.332, "bond_order": 0.88, "charge": -0.25}, {"atoms": "Si2–O1", "group": "OH", "length_ang": 1.649, "bond_order": 0.74, "charge": -0.91, "hydrogen_bonds_accepted": 0, "angle_from_the_leaving_atom": 113}, {"atoms": "Si2–O3", "group": "OH", "length_ang": 1.649, "bond_order": 0.74, "charge": -0.91, "hydrogen_bonds_accepted": 0, "angle_from_the_leaving_atom": 114}, {"atoms": "Si2–O4", "group": "OH", "length_ang": 1.649, "bond_order": 0.76, "charge": -0.91, "hydrogen_bonds_accepted": 0, "angle_from_the_leaving_atom": 106}], "highest_filled_eV": -9.617, "lowest_empty_eV": 0.72}, "etchant_with_its_waters": {"molecules": "4 H₂O", "highest_filled_eV": -11.552}}, "mechanism": "associative: the centre takes a new group, and the bond breaks afterwards", "lowest_path_found": [{"point": "the reactants' complex", "molecules": "GeSi₄H₁₂O₃ + 4 H₂O", "free_energy_at_25_C_kJ_per_mol": {"ωB97M-V": 6.0, "PBE0-D3(BJ)": 0.2, "r²SCAN-D4": 0.8, "LC-ωPBE-D3(BJ)": 7.0, "ωB97M-V in C-PCM": 14.0}, "energy_without_thermal_terms_by_ωB97M-V_kJ_per_mol": -49.5, "centre": "Si2", "centre's_charge": 1.61, "centre's_neighbours": [{"atoms": "Si2–Si5", "group": "Si(Ge)(Si)(Si), which leaves", "length_ang": 2.344, "bond_order": 0.84, "charge": -0.27}, {"atoms": "Si2–O1", "group": "OH", "length_ang": 1.634, "bond_order": 0.78, "charge": -0.93, "hydrogen_bonds_accepted": 0, "angle_from_the_leaving_atom": 112}, {"atoms": "Si2–O3", "group": "OH", "length_ang": 1.642, "bond_order": 0.77, "charge": -0.93, "hydrogen_bonds_accepted": 0, "angle_from_the_leaving_atom": 111}, {"atoms": "Si2–O4", "group": "OH", "length_ang": 1.653, "bond_order": 0.72, "charge": -0.91, "hydrogen_bonds_accepted": 1, "angle_from_the_leaving_atom": 110}], "imaginary_modes_counted_as_real_per_cm": ["2i"]}, {"point": "saddle 1", "what": "Between the two ends of its descents, Si2–O11 forms.", "unstable_mode_per_cm": "113i", "that_mode_mostly_changes": ["Si2–O11"], "free_energy_at_25_C_kJ_per_mol": {"ωB97M-V": 53.9, "PBE0-D3(BJ)": 59.9, "r²SCAN-D4": 55.1, "LC-ωPBE-D3(BJ)": 60.6, "ωB97M-V in C-PCM": 57.2}, "energy_without_thermal_terms_by_ωB97M-V_kJ_per_mol": -4.6, "centre": "Si2", "centre's_charge": 1.56, "centre's_neighbours": [{"atoms": "Si2–Si5", "group": "Si(Ge)(Si)(Si), which leaves", "length_ang": 2.341, "bond_order": 0.86, "charge": -0.22}, {"atoms": "Si2–O1", "group": "OH", "length_ang": 1.702, "bond_order": 0.66, "charge": -0.93, "hydrogen_bonds_accepted": 0, "angle_from_the_leaving_atom": 101}, {"atoms": "Si2–O3", "group": "OH", "length_ang": 1.676, "bond_order": 0.69, "charge": -0.87, "hydrogen_bonds_accepted": 1, "angle_from_the_leaving_atom": 117}, {"atoms": "Si2–O4", "group": "OH", "length_ang": 1.666, "bond_order": 0.73, "charge": -0.91, "hydrogen_bonds_accepted": 0, "angle_from_the_leaving_atom": 119}, {"atoms": "Si2–O11", "group": "OH₂", "length_ang": 2.285, "bond_order": 0.21, "charge": -0.74, "hydrogen_bonds_accepted": 0, "angle_from_the_leaving_atom": 83}]}, {"point": "intermediate 1", "what": "an adduct", "molecules": "GeSi₄H₁₄O₄ + 3 H₂O", "free_energy_at_25_C_kJ_per_mol": {"ωB97M-V": 49.2, "PBE0-D3(BJ)": 51.4, "r²SCAN-D4": 48.5, "LC-ωPBE-D3(BJ)": 49.9, "ωB97M-V in C-PCM": 62.3}, "energy_without_thermal_terms_by_ωB97M-V_kJ_per_mol": -12.4, "centre": "Si2", "centre's_charge": 1.57, "centre's_neighbours": [{"atoms": "Si2–Si5", "group": "Si(Ge)(Si)(Si), which leaves", "length_ang": 2.355, "bond_order": 0.83, "charge": -0.25}, {"atoms": "Si2–O1", "group": "OH", "length_ang": 1.738, "bond_order": 0.61, "charge": -0.94, "hydrogen_bonds_accepted": 0, "angle_from_the_leaving_atom": 95}, {"atoms": "Si2–O3", "group": "OH", "length_ang": 1.68, "bond_order": 0.71, "charge": -0.91, "hydrogen_bonds_accepted": 0, "angle_from_the_leaving_atom": 117}, {"atoms": "Si2–O4", "group": "OH", "length_ang": 1.685, "bond_order": 0.69, "charge": -0.88, "hydrogen_bonds_accepted": 1, "angle_from_the_leaving_atom": 119}, {"atoms": "Si2–O12", "group": "OH₂", "length_ang": 1.993, "bond_order": 0.34, "charge": -0.72, "hydrogen_bonds_accepted": 0, "angle_from_the_leaving_atom": 92}]}, {"point": "saddle 2", "what": "Between the two ends of its descents, Si2–Si5 breaks.", "unstable_mode_per_cm": "59i", "that_mode_mostly_changes": ["Si2–Si5"], "free_energy_at_25_C_kJ_per_mol": {"ωB97M-V": 69.8, "PBE0-D3(BJ)": 71.4, "r²SCAN-D4": 67.1, "LC-ωPBE-D3(BJ)": 86.9, "ωB97M-V in C-PCM": 76.6}, "energy_without_thermal_terms_by_ωB97M-V_kJ_per_mol": 28.3, "centre": "Si2", "centre's_charge": 1.87, "centre's_neighbours": [{"atoms": "Si2–Si5", "group": "Si(Ge)(Si)(Si), which leaves", "length_ang": 3.161, "bond_order": 0.22, "charge": -0.48}, {"atoms": "Si2–O1", "group": "OH", "length_ang": 1.619, "bond_order": 0.8, "charge": -0.92, "hydrogen_bonds_accepted": 0, "angle_from_the_leaving_atom": 87}, {"atoms": "Si2–O3", "group": "OH", "length_ang": 1.64, "bond_order": 0.75, "charge": -0.9, "hydrogen_bonds_accepted": 0, "angle_from_the_leaving_atom": 81}, {"atoms": "Si2–O4", "group": "OH", "length_ang": 1.644, "bond_order": 0.75, "charge": -0.9, "hydrogen_bonds_accepted": 0, "angle_from_the_leaving_atom": 82}, {"atoms": "Si2–O10", "group": "OH₂", "length_ang": 1.734, "bond_order": 0.53, "charge": -0.73, "hydrogen_bonds_accepted": 0, "angle_from_the_leaving_atom": 175}]}, {"point": "intermediate 2", "what": "an intermediate with the bond broken and a new group on the centre", "molecules": "SiH₅O₄⁺ + GeSi₃H₉⁻ + 3 H₂O", "free_energy_at_25_C_kJ_per_mol": {"ωB97M-V": 51.2, "PBE0-D3(BJ)": 48.2, "r²SCAN-D4": 42.8, "LC-ωPBE-D3(BJ)": 69.7, "ωB97M-V in C-PCM": 72.1}, "energy_without_thermal_terms_by_ωB97M-V_kJ_per_mol": 4.0, "centre": "Si2", "centre's_charge": 1.96, "centre's_neighbours": [{"atoms": "Si2–Si5", "group": "Si(Ge)(Si)(Si), which leaves", "length_ang": 4.128, "bond_order": 0, "charge": -0.46}, {"atoms": "Si2–O1", "group": "OH", "length_ang": 1.615, "bond_order": 0.8, "charge": -0.92, "hydrogen_bonds_accepted": 0, "angle_from_the_leaving_atom": 48}, {"atoms": "Si2–O3", "group": "OH", "length_ang": 1.625, "bond_order": 0.78, "charge": -0.91, "hydrogen_bonds_accepted": 0, "angle_from_the_leaving_atom": 151}, {"atoms": "Si2–O4", "group": "OH", "length_ang": 1.611, "bond_order": 0.81, "charge": -0.94, "hydrogen_bonds_accepted": 0, "angle_from_the_leaving_atom": 95}, {"atoms": "Si2–O12", "group": "OH₂", "length_ang": 1.698, "bond_order": 0.58, "charge": -0.76, "hydrogen_bonds_accepted": 0, "angle_from_the_leaving_atom": 76}], "imaginary_modes_counted_as_real_per_cm": ["21i"]}, {"point": "saddle 3", "what": "Between the two ends of its descents, H13 moves from O1 to Si5.", "unstable_mode_per_cm": "1578i", "that_mode_mostly_changes": ["O1–H13", "Si5–H13"], "free_energy_at_25_C_kJ_per_mol": {"ωB97M-V": 70.3, "PBE0-D3(BJ)": 63.6, "r²SCAN-D4": 51.2, "LC-ωPBE-D3(BJ)": 80.7, "ωB97M-V in C-PCM": 94.1}, "energy_without_thermal_terms_by_ωB97M-V_kJ_per_mol": 36.1, "centre": "Si2", "centre's_charge": 1.92, "centre's_neighbours": [{"atoms": "Si2–Si5", "group": "Si(Ge)(Si)(Si), which leaves", "length_ang": 4.046, "bond_order": 0, "charge": -0.27}, {"atoms": "Si2–O1", "group": "OH", "length_ang": 1.584, "bond_order": 0.95, "charge": -1.05, "hydrogen_bonds_accepted": 0, "angle_from_the_leaving_atom": 43}, {"atoms": "Si2–O3", "group": "OH", "length_ang": 1.64, "bond_order": 0.75, "charge": -0.92, "hydrogen_bonds_accepted": 0, "angle_from_the_leaving_atom": 155}, {"atoms": "Si2–O4", "group": "OH", "length_ang": 1.623, "bond_order": 0.77, "charge": -0.94, "hydrogen_bonds_accepted": 0, "angle_from_the_leaving_atom": 100}, {"atoms": "Si2–O12", "group": "OH₂", "length_ang": 1.727, "bond_order": 0.53, "charge": -0.75, "hydrogen_bonds_accepted": 0, "angle_from_the_leaving_atom": 76}], "other_changing_bonds": [{"atoms": "O1–H13", "length_ang": 1.31, "bond_order": 0.33}, {"atoms": "Si5–H13", "length_ang": 1.784, "bond_order": 0.59}]}, {"point": "the products' complex", "molecules": "SiH₄O₄ + GeSi₃H₁₀ + 3 H₂O", "free_energy_at_25_C_kJ_per_mol": {"ωB97M-V": -84.4, "PBE0-D3(BJ)": -66.1, "r²SCAN-D4": -79.7, "LC-ωPBE-D3(BJ)": -70.7, "ωB97M-V in C-PCM": -80.4}, "energy_without_thermal_terms_by_ωB97M-V_kJ_per_mol": -131.3, "centre": "Si2", "centre's_charge": 1.94, "centre's_neighbours": [{"atoms": "Si2–Si5", "group": "SiH(Ge)(Si)(Si), which leaves", "length_ang": 4.448, "bond_order": 0, "charge": 0.04}, {"atoms": "Si2–O1", "group": "OH", "length_ang": 1.628, "bond_order": 0.77, "charge": -0.94, "hydrogen_bonds_accepted": 0}, {"atoms": "Si2–O3", "group": "OH", "length_ang": 1.628, "bond_order": 0.76, "charge": -0.94, "hydrogen_bonds_accepted": 0}, {"atoms": "Si2–O4", "group": "OH", "length_ang": 1.634, "bond_order": 0.75, "charge": -0.91, "hydrogen_bonds_accepted": 0}, {"atoms": "Si2–O12", "group": "OH", "length_ang": 1.652, "bond_order": 0.71, "charge": -0.89, "hydrogen_bonds_accepted": 1}], "imaginary_modes_counted_as_real_per_cm": ["19i"]}], "barrier": {"at_25_C_kJ_per_mol": {"ωB97M-V": 70.3, "PBE0-D3(BJ)": 71.4, "r²SCAN-D4": 67.1, "LC-ωPBE-D3(BJ)": 86.9, "ωB97M-V in C-PCM": 94.1}, "range_over_the_methods_kJ_per_mol": 27.0, "that_range_as_percent_of_ωB97M-V's_barrier": 38, "by_ωB97M-V_it_runs": "from the separate reactants to saddle 3", "its_parts_by_ωB97M-V_kJ_per_mol": {"energy_in_a_vacuum": 88.4, "the_continuum": -52.3, "zero_point_energy": -11.5, "thermal_enthalpy": -0.5, "minus_T_times_entropy": 46.2}, "the_same_rise_by_the_structures'_B3LYP-D4_kJ_per_mol": 75.4}, "rates": [{"celsius": 25, "barrier_by_ωB97M-V_kJ_per_mol": 70.3, "log10_of_the_rate_per_second_in_pure_water": {"ωB97M-V": 0.5, "PBE0-D3(BJ)": 0.3, "r²SCAN-D4": 1.0, "LC-ωPBE-D3(BJ)": -2.4, "ωB97M-V in C-PCM": -3.7}}, {"celsius": 80, "barrier_by_ωB97M-V_kJ_per_mol": 79.5, "log10_of_the_rate_per_second_in_pure_water": {"ωB97M-V": 1.1, "PBE0-D3(BJ)": 1.1, "r²SCAN-D4": 1.7, "LC-ωPBE-D3(BJ)": -1.2, "ωB97M-V in C-PCM": -2.4}}, {"celsius": 160, "barrier_by_ωB97M-V_kJ_per_mol": 92.9, "log10_of_the_rate_per_second_in_pure_water": {"ωB97M-V": 1.7, "PBE0-D3(BJ)": 1.9, "r²SCAN-D4": 2.4, "LC-ωPBE-D3(BJ)": 0.0, "ωB97M-V in C-PCM": -1.1}}], "another_path": {"mechanism": "associative: the centre takes a new group, and the bond breaks afterwards", "points": ["the reactants' complex", "saddle 1", "intermediate 1", {"point": "saddle 4", "what": "Between the two ends of its descents, Si2–Si5 breaks and H32 moves from O12 to O9.", "unstable_mode_per_cm": "72i", "that_mode_mostly_changes": ["Si2–Si5"], "free_energy_at_25_C_kJ_per_mol": {"ωB97M-V": 79.5, "PBE0-D3(BJ)": 72.1, "r²SCAN-D4": 66.0, "LC-ωPBE-D3(BJ)": 89.4, "ωB97M-V in C-PCM": 84.2}, "energy_without_thermal_terms_by_ωB97M-V_kJ_per_mol": 18.8, "centre": "Si2", "centre's_charge": 1.75, "centre's_neighbours": [{"atoms": "Si2–Si5", "group": "Si(Ge)(Si)(Si), which leaves", "length_ang": 2.799, "bond_order": 0.47, "charge": -0.43}, {"atoms": "Si2–O1", "group": "OH", "length_ang": 1.683, "bond_order": 0.68, "charge": -0.87, "hydrogen_bonds_accepted": 1, "angle_from_the_leaving_atom": 87}, {"atoms": "Si2–O3", "group": "OH", "length_ang": 1.667, "bond_order": 0.73, "charge": -0.9, "hydrogen_bonds_accepted": 0, "angle_from_the_leaving_atom": 88}, {"atoms": "Si2–O4", "group": "OH", "length_ang": 1.679, "bond_order": 0.69, "charge": -0.86, "hydrogen_bonds_accepted": 1, "angle_from_the_leaving_atom": 87}, {"atoms": "Si2–O12", "group": "OH", "length_ang": 1.73, "bond_order": 0.57, "charge": -0.85, "hydrogen_bonds_accepted": 1, "angle_from_the_leaving_atom": 178}], "other_changing_bonds": [{"atoms": "O9–H32", "length_ang": 1.045, "bond_order": 0.62}, {"atoms": "O12–H32", "length_ang": 1.483, "bond_order": 0.21}]}, {"point": "intermediate 3", "what": "an intermediate with the bond broken and a new group on the centre", "molecules": "SiH₄O₄ + GeSi₃H₉⁻ + H₃O⁺ + 2 H₂O", "free_energy_at_25_C_kJ_per_mol": {"ωB97M-V": 40.9, "PBE0-D3(BJ)": 35.8, "r²SCAN-D4": 29.5, "LC-ωPBE-D3(BJ)": 57.6, "ωB97M-V in C-PCM": 51.6}, "energy_without_thermal_terms_by_ωB97M-V_kJ_per_mol": -12.9, "centre": "Si2", "centre's_charge": 1.96, "centre's_neighbours": [{"atoms": "Si2–Si5", "group": "Si(Ge)(Si)(Si), which leaves", "length_ang": 4.362, "bond_order": 0, "charge": -0.5}, {"atoms": "Si2–O1", "group": "OH", "length_ang": 1.623, "bond_order": 0.78, "charge": -0.91, "hydrogen_bonds_accepted": 0, "angle_from_the_leaving_atom": 42}, {"atoms": "Si2–O3", "group": "OH", "length_ang": 1.631, "bond_order": 0.76, "charge": -0.91, "hydrogen_bonds_accepted": 0, "angle_from_the_leaving_atom": 129}, {"atoms": "Si2–O4", "group": "OH", "length_ang": 1.642, "bond_order": 0.72, "charge": -0.89, "hydrogen_bonds_accepted": 1, "angle_from_the_leaving_atom": 117}, {"atoms": "Si2–O12", "group": "OH", "length_ang": 1.639, "bond_order": 0.72, "charge": -0.88, "hydrogen_bonds_accepted": 1, "angle_from_the_leaving_atom": 72}], "imaginary_modes_counted_as_real_per_cm": ["17i"]}, {"point": "saddle 5", "what": "Between the two ends of its descents, H28 moves from O10 to Si5.", "unstable_mode_per_cm": "902i", "that_mode_mostly_changes": ["O10–H28", "Si5–H28"], "free_energy_at_25_C_kJ_per_mol": {"ωB97M-V": 42.7, "PBE0-D3(BJ)": 38.0, "r²SCAN-D4": 26.3, "LC-ωPBE-D3(BJ)": 54.9, "ωB97M-V in C-PCM": 53.4}, "energy_without_thermal_terms_by_ωB97M-V_kJ_per_mol": -1.9, "centre": "Si2", "centre's_charge": 1.95, "centre's_neighbours": [{"atoms": "Si2–Si5", "group": "Si(Ge)(Si)(Si), which leaves", "length_ang": 4.404, "bond_order": 0, "charge": -0.37}, {"atoms": "Si2–O1", "group": "OH", "length_ang": 1.638, "bond_order": 0.75, "charge": -0.91, "hydrogen_bonds_accepted": 0, "angle_from_the_leaving_atom": 65}, {"atoms": "Si2–O3", "group": "OH", "length_ang": 1.633, "bond_order": 0.75, "charge": -0.91, "hydrogen_bonds_accepted": 0, "angle_from_the_leaving_atom": 148}, {"atoms": "Si2–O4", "group": "OH", "length_ang": 1.622, "bond_order": 0.78, "charge": -0.93, "hydrogen_bonds_accepted": 0, "angle_from_the_leaving_atom": 106}, {"atoms": "Si2–O12", "group": "OH", "length_ang": 1.649, "bond_order": 0.71, "charge": -0.88, "hydrogen_bonds_accepted": 1, "angle_from_the_leaving_atom": 51}], "other_changing_bonds": [{"atoms": "Si5–H28", "length_ang": 1.888, "bond_order": 0.48}, {"atoms": "O10–H28", "length_ang": 1.218, "bond_order": 0.42}]}, "the products' complex"], "barrier_at_25_C_kJ_per_mol": {"ωB97M-V": 79.5, "PBE0-D3(BJ)": 72.1, "r²SCAN-D4": 66.0, "LC-ωPBE-D3(BJ)": 89.4, "ωB97M-V in C-PCM": 84.2}}, "net_reaction": {"about": "That bond's reaction with the neutral reagent, between separate molecules in the continuum with no explicit water, each at 1 mol/L but for water, which is pure. Against eight measured equilibria, ωB97M-V's net reactions are 28 kJ/mol (109%) too favourable for the four in which HF replaces a borate's OH, and 6 (47%) off on average for the rest.", "smiles": "O + O[Si](O)(O)[Si]([SiH3])([SiH3])[GeH3] >> O[Si](O)(O)O + [SiH3][SiH]([SiH3])[GeH3]", "free_energy_at_25_C_kJ_per_mol": {"ωB97M-V": -115.3, "PBE0-D3(BJ)": -95.5, "r²SCAN-D4": -110.4, "LC-ωPBE-D3(BJ)": -99.5, "CCSD(T)": -113.1, "ωB97M-V in C-PCM": -119.5}, "energy_without_thermal_terms_by_ωB97M-V_kJ_per_mol": -92.8}, "other_saddles_or_held_points": {"about": "These are the structures' own B3LYP-D4 energies, with no thermal terms, above the reactants' complex. None is on the paths above.", "list": [{"between": ["the reactants' complex", "an adduct"], "is_a_saddle": true, "energy_kJ_per_mol": 91.2, "changing_bonds_ang": ["Si–O 1.83", "O–H 1.23", "O–H 1.49", "O–H 1.04", "O–H 1.20"]}, {"between": ["intermediate 3", "an adduct"], "is_a_saddle": true, "energy_kJ_per_mol": 92.2, "changing_bonds_ang": ["Si–Si 2.88"]}]}, "starts_in_the_search": 9629, "series": ["Si(OH)₃ bound to a larger piece of Si or SiGe, in which what changes is the group that leaves", "Si(OH)₃–Si(SiH₃)₂GeH₃ with each etchant"], "structures_ang": {"the separate cluster": ["O -0.072 -0.999 -2.744", "Si -0.601 0.188 -1.729", "O -2.232 0.014 -1.905", "O -0.088 1.682 -2.201", "Si 0.145 -0.071 0.465", "Si -0.817 1.595 1.802", "Si 2.479 0.127 0.483", "Ge -0.511 -2.241 1.233", "H 0.883 -1.128 -2.843", "H -2.814 0.622 -1.426", "H -0.296 1.999 -3.095", "H -0.419 1.421 3.224", "H -0.378 2.942 1.352", "H -2.300 1.531 1.718", "H 3.085 -0.851 -0.460", "H 2.890 1.495 0.069", "H 3.021 -0.135 1.843", "H -2.045 -2.389 1.180", "H 0.118 -3.336 0.347", "H -0.048 -2.464 2.687"], "the reactants' complex": ["O 1.731 2.018 -0.271", "Si 0.512 1.016 -0.694", "O 0.613 0.913 -2.330", "O -0.914 1.702 -0.216", "Si 0.749 -1.097 0.294", "Si 2.788 -2.029 -0.384", "Si 0.727 -0.940 2.632", "Ge -1.022 -2.574 -0.355", "O -1.508 -0.419 -3.446", "O -3.081 0.710 -1.441", "O -1.001 2.646 2.373", "O 1.732 2.875 2.277", "H 1.790 2.322 0.677", "H -0.101 0.419 -2.800", "H -1.760 1.356 -0.619", "H 3.002 -3.368 0.229", "H 2.820 -2.189 -1.863", "H 3.925 -1.154 0.011", "H 0.879 -2.287 3.244", "H -0.554 -0.356 3.112", "H 1.839 -0.083 3.124", "H -0.902 -3.916 0.401", "H -2.402 -1.966 -0.037", "H -0.965 -2.884 -1.867", "H -1.714 -0.260 -4.381", "H -1.418 -1.382 -3.361", "H -3.645 1.408 -1.808", "H -2.650 0.291 -2.221", "H -1.296 1.925 2.950", "H -1.073 2.283 1.459", "H 2.141 2.223 2.866", "H 0.758 2.799 2.445"], "saddle 1": ["O 2.701 0.344 0.986", "Si 1.004 0.416 0.877", "O 0.979 1.669 -0.235", "O 0.582 0.797 2.443", "Si 0.502 -1.723 0.067", "Si 2.044 -3.283 0.896", "Si -1.652 -2.513 0.530", "Ge 0.830 -1.678 -2.307", "O -0.926 3.401 -1.116", "O -2.218 1.056 -1.843", "O -1.260 0.682 0.717", "O -2.001 3.258 1.429", "H 3.090 -0.249 1.644", "H 1.868 1.957 -0.494", "H 1.342 0.958 3.024", "H 2.028 -3.318 2.384", "H 1.721 -4.650 0.405", "H 3.430 -2.954 0.465", "H -2.000 -2.319 1.963", "H -2.681 -1.840 -0.304", "H -1.725 -3.973 0.244", "H -0.273 -0.870 -3.026", "H 0.820 -3.103 -2.903", "H 2.187 -1.028 -2.651", "H -0.168 2.832 -0.829", "H -0.540 4.137 -1.614", "H -1.659 0.547 -2.451", "H -1.823 1.956 -1.827", "H -1.610 0.723 -0.206", "H -1.518 1.551 1.108", "H -1.420 3.686 2.075", "H -1.653 3.534 0.550"], "intermediate 1": ["O -1.230 -0.132 -2.673", "Si -0.772 0.806 -1.283", "O 0.018 2.034 -2.114", "O -2.377 0.957 -0.791", "Si 0.559 -0.883 -0.323", "Si 2.576 -0.886 -1.514", "Si -0.475 -2.946 -0.730", "Ge 1.103 -0.849 2.007", "O 2.150 2.689 0.519", "O -1.536 1.579 2.640", "O -3.092 -0.373 1.548", "O -0.440 2.032 0.252", "H -0.513 -0.436 -3.247", "H 0.065 1.875 -3.068", "H -2.984 0.545 -1.425", "H 2.311 -0.938 -2.978", "H 3.355 0.354 -1.241", "H 3.438 -2.049 -1.165", "H -1.898 -2.907 -0.292", "H -0.453 -3.302 -2.175", "H 0.190 -4.049 0.017", "H -0.120 -1.210 2.877", "H 2.196 -1.905 2.296", "H 1.640 0.514 2.492", "H 2.504 2.120 1.222", "H 2.631 2.413 -0.279", "H -0.896 1.253 3.291", "H -2.101 0.799 2.415", "H -2.871 0.037 0.679", "H -2.681 -1.251 1.519", "H 0.515 2.288 0.368", "H -0.813 1.823 1.158"], "saddle 2": ["O -1.274 1.123 -0.917", "Si -1.150 0.522 0.581", "O -0.252 1.311 1.704", "O -1.437 -1.081 0.802", "Si 1.707 -0.538 -0.259", "Si 3.016 0.944 -1.520", "Si 2.075 -2.490 -1.505", "Ge 3.282 -0.951 1.520", "O -3.264 1.111 3.638", "O -2.664 1.130 1.169", "O -4.778 0.997 -0.233", "O -0.325 0.154 -3.230", "H -0.844 0.705 -1.708", "H 0.690 1.082 1.727", "H -0.693 -1.656 0.557", "H 4.412 0.506 -1.835", "H 2.398 1.247 -2.851", "H 3.159 2.272 -0.848", "H 3.488 -2.793 -1.896", "H 1.592 -3.710 -0.788", "H 1.310 -2.464 -2.793", "H 4.751 -1.270 1.112", "H 3.396 0.260 2.491", "H 2.851 -2.142 2.422", "H -3.028 0.268 4.060", "H -2.769 1.786 4.132", "H -2.894 1.116 2.174", "H -3.515 1.068 0.591", "H -4.883 0.119 -0.638", "H -4.746 1.615 -0.982", "H 0.535 0.559 -3.431", "H -0.149 -0.800 -3.247"], "intermediate 2": ["O -1.883 1.370 1.363", "Si -1.271 0.430 2.524", "O -1.735 1.118 3.921", "O -1.641 -1.139 2.529", "Si -0.598 0.615 -1.544", "Si 0.032 2.178 -3.184", "Si -1.548 -0.962 -3.007", "Ge 1.564 -0.440 -1.378", "O 1.646 2.368 1.263", "O 1.891 -1.504 2.339", "O -0.897 -2.777 0.586", "O 0.419 0.500 2.377", "H -1.556 1.193 0.423", "H -1.579 0.654 4.758", "H -1.365 -1.742 1.778", "H -1.148 2.911 -3.740", "H 0.924 3.243 -2.626", "H 0.763 1.654 -4.383", "H -0.727 -1.391 -4.185", "H -2.842 -0.485 -3.586", "H -1.892 -2.238 -2.298", "H 2.261 -0.887 -2.698", "H 1.555 -1.746 -0.517", "H 2.631 0.448 -0.666", "H 2.100 1.967 0.500", "H 1.028 3.012 0.877", "H 1.504 -2.254 2.820", "H 1.951 -1.797 1.411", "H -1.499 -2.749 -0.176", "H -0.039 -2.489 0.226", "H 0.918 1.308 1.913", "H 1.030 -0.368 2.378"], "saddle 3": ["O -1.869 1.133 1.133", "Si -1.281 0.413 2.416", "O -1.734 1.064 3.851", "O -1.516 -1.178 2.637", "Si -0.495 0.449 -1.553", "Si 0.065 2.260 -2.942", "Si -1.664 -1.004 -2.981", "Ge 1.633 -0.652 -1.329", "O 1.590 2.425 1.059", "O 1.978 -1.435 2.461", "O -0.940 -2.897 0.661", "O 0.438 0.555 2.323", "H -1.296 0.850 -0.010", "H -1.855 2.024 3.897", "H -1.321 -1.803 1.888", "H -1.144 3.027 -3.365", "H 0.951 3.230 -2.230", "H 0.782 1.881 -4.195", "H -0.922 -1.393 -4.216", "H -2.959 -0.414 -3.433", "H -2.008 -2.280 -2.282", "H 2.272 -1.103 -2.668", "H 1.559 -1.946 -0.466", "H 2.697 0.234 -0.629", "H 2.141 2.023 0.365", "H 0.949 2.975 0.579", "H 1.639 -2.116 3.065", "H 1.998 -1.858 1.585", "H -1.563 -2.856 -0.083", "H -0.082 -2.653 0.271", "H 0.895 1.321 1.793", "H 1.064 -0.275 2.398"], "the products' complex": ["O -0.786 -1.392 -1.244", "Si -0.442 -2.375 0.006", "O 0.015 -1.578 1.351", "O 0.739 -3.408 -0.449", "Si 1.510 1.591 -0.493", "Si 2.474 3.581 0.287", "Si 0.726 1.914 -2.680", "Ge 3.157 -0.145 -0.468", "O -2.005 0.116 2.050", "O -3.559 -2.104 2.226", "O -2.459 0.630 -0.620", "O -1.747 -3.292 0.436", "H -1.382 -0.611 -1.081", "H -0.605 -0.886 1.690", "H 1.551 -3.036 -0.826", "H 2.990 3.418 1.673", "H 3.610 3.969 -0.590", "H 1.485 4.694 0.288", "H 0.352 0.629 -3.323", "H -0.465 2.806 -2.684", "H 1.789 2.555 -3.500", "H 2.732 -1.328 -1.364", "H 3.394 -0.675 0.960", "H 4.496 0.394 -1.014", "H -2.008 0.730 2.799", "H -2.343 0.619 0.359", "H -2.655 -0.602 2.266", "H -3.555 -2.580 3.070", "H 0.379 1.225 0.397", "H -2.196 1.521 -0.897", "H -2.964 -2.620 1.638", "H -2.230 -3.762 -0.261"], "saddle 4": ["O 0.620 -1.524 -0.422", "Si -0.232 -0.842 0.860", "O 0.445 -0.887 2.383", "O -1.618 0.040 0.519", "Si 1.225 1.505 0.406", "Si 0.715 3.349 1.767", "Si 1.155 2.406 -1.762", "Ge 3.583 1.203 0.783", "O -2.644 -3.094 -0.739", "O -0.709 -2.875 -2.419", "O -3.829 -0.818 -0.870", "O -1.183 -2.260 1.140", "H 1.320 -0.971 -0.798", "H 1.122 -0.220 2.568", "H -1.459 0.965 0.281", "H 0.865 3.011 3.213", "H 1.556 4.561 1.530", "H -0.703 3.782 1.583", "H 2.004 3.617 -1.973", "H -0.235 2.798 -2.142", "H 1.599 1.403 -2.775", "H 3.866 0.722 2.230", "H 4.171 0.113 -0.151", "H 4.458 2.467 0.572", "H -1.962 -3.096 -1.502", "H -3.235 -2.269 -0.875", "H -0.251 -3.700 -2.643", "H -0.132 -2.419 -1.758", "H -3.110 -0.417 -0.321", "H -4.637 -0.743 -0.339", "H -0.707 -2.985 1.571", "H -2.060 -2.820 0.084"], "intermediate 3": ["O -1.788 -0.941 0.647", "Si -1.020 -2.342 0.930", "O -1.917 -3.600 0.407", "O -0.751 -2.406 2.549", "Si -0.222 1.450 -1.073", "Si -2.060 1.285 -2.524", "Si 0.519 3.595 -1.668", "Ge 1.337 0.147 -2.366", "O 1.006 1.006 1.933", "O -0.507 0.054 3.743", "O 2.517 -0.907 1.209", "O 0.446 -2.454 0.205", "H -1.281 -0.141 0.360", "H -2.847 -3.668 0.672", "H -0.391 -3.211 2.953", "H -3.215 2.117 -2.065", "H -2.579 -0.115 -2.599", "H -1.814 1.695 -3.942", "H 1.855 3.908 -1.076", "H 0.663 3.850 -3.136", "H -0.401 4.662 -1.167", "H 1.540 0.550 -3.856", "H 0.926 -1.356 -2.425", "H 2.766 0.137 -1.752", "H -0.612 -0.887 3.466", "H 0.444 1.165 1.101", "H -0.063 0.028 4.606", "H 1.660 0.242 1.672", "H 3.038 -0.602 0.448", "H 1.855 -1.530 0.828", "H 0.384 0.645 2.682", "H 0.510 -2.375 -0.762"], "saddle 5": ["O 1.880 -1.883 0.254", "Si 2.723 -0.503 -0.006", "O 4.197 -0.720 -0.675", "O 3.050 0.162 1.437", "Si -1.634 -0.169 -0.555", "Si -3.769 0.531 -1.236", "Si -2.149 -1.837 1.015", "Ge -0.940 -1.481 -2.454", "O 1.683 3.188 -0.353", "O -0.279 2.098 1.055", "O 0.852 0.600 2.996", "O 1.873 0.477 -1.023", "H 1.379 -2.274 -0.480", "H 4.254 -1.018 -1.595", "H 2.298 0.311 2.059", "H -4.657 -0.578 -1.693", "H -3.701 1.504 -2.367", "H -4.495 1.223 -0.131", "H -3.059 -2.910 0.514", "H -0.924 -2.527 1.514", "H -2.816 -1.254 2.218", "H -2.047 -2.435 -2.972", "H 0.279 -2.389 -2.135", "H -0.511 -0.609 -3.661", "H 2.419 3.518 0.187", "H 0.470 2.559 0.563", "H 0.135 1.600 1.814", "H -0.712 1.224 0.325", "H 0.335 -0.208 3.148", "H 0.976 0.996 3.875", "H 0.899 0.475 -0.928", "H 1.992 2.328 -0.711"]}, "run_times": ["search by a learned potential (OrbMol-v2) plus a model of solvation (32 atoms): 862 s on 32 vCPUs (AMD EPYC).", "convergence of saddles, with the descents to their ends, by B3LYP-D4 in C-PCM water, in PySCF, 7 runs (32 atoms): 876 to 1,557 s each on 16 vCPUs (AMD EPYC, Intel Xeon).", "relaxation of the lowest candidates by B3LYP-D4 in C-PCM water, in PySCF, 5 runs (32 atoms): 598 to 1,233 s each on 16 vCPUs (AMD EPYC, Intel Xeon).", "vibrations by B3LYP-D4 in C-PCM water, in PySCF, 10 runs (32 atoms): 674 to 1,245 s each on 32 vCPUs (AMD EPYC, Intel Xeon).", "def2-TZVPD single points in PySCF, in four functionals in SMD water, and in ωB97M-V also in C-PCM and a vacuum, 12 runs (32 atoms): 709 to 1,113 s each on 8 vCPUs (AMD EPYC, Intel Xeon).", "search by a learned potential (OrbMol-v2) plus a model of solvation, 3 runs (12 to 20 atoms): 148 to 290 s each on 16 vCPUs (AMD EPYC).", "relaxation of the lowest candidates by B3LYP-D4 in C-PCM water, in PySCF (20 atoms): 369 s on 8 vCPUs (Intel Xeon).", "vibrations by B3LYP-D4 in C-PCM water, in PySCF, 2 runs (14 to 20 atoms): 124 to 409 s each on 16 vCPUs (AMD EPYC).", "relaxation of the lowest candidates by B3LYP-D4 in C-PCM water, in PySCF, 4 runs (3 to 14 atoms): 17 to 144 s each on 4 vCPUs (AMD EPYC).", "vibrations by B3LYP-D4 in C-PCM water, in PySCF, 3 runs (3 to 12 atoms): 7 to 235 s each on 4 vCPUs (AMD EPYC, Intel Xeon).", "search by a learned potential (OrbMol-v2) plus a model of solvation, 2 runs (3 to 9 atoms): 10 to 208 s each on 4 vCPUs (AMD EPYC).", "def2-TZVPD single points in PySCF, in four functionals in SMD water, and in ωB97M-V also in C-PCM and a vacuum, 5 runs (3 to 20 atoms): 18 to 470 s each on 4 vCPUs (AMD EPYC, Intel Xeon)."]}